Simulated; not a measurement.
{"formula": "CuAu8Si2", "space_group": "Immm", "property": "Mössbauer parameters", "of": {"nucleus": "197Au"}, "method": {"name": "r²SCAN", "program": "dft", "known_error": "Those of linear gold(I) were 11 to 38% too small, and those of square-planar gold(III) up to 1.9 mm/s off, most of all where the measured one is near zero."}, "notes": ["Spin–orbit coupling is left out, which can move the gradients at and beside Au. In our tests it moved some heavy elements' by next to nothing, and Bi's in Bi₂Se₃ by over half.", "The line was fitted to shifts from −1.47 to +2.45 mm/s, so one outside that range may be further off."], "structure": {"cell": {"a": 4.525, "b": 7.891, "c": 10.762}, "sites": [["Cu", "2a", 0, 0, 0], ["Au", "4h", 0, 0.2899, 0.5], ["Au", "4i", 0, 0, 0.2672], ["Au", "8l", 0, 0.3199, 0.1328], ["Si", "4j", 0.5, 0, 0.1711]], "relaxed_in": "r²SCAN", "starting_structure": "a calculated one from the Alexandria database"}, "values": {"sites": {"Au1": {"isomer_shift_mm_per_s": null, "quadrupole_splitting_mm_per_s": -1.8, "Vzz_1e21_V_per_m2": -16.3, "asymmetry": 0.51, "Vzz_axis": "along a"}, "Au2": {"isomer_shift_mm_per_s": null, "quadrupole_splitting_mm_per_s": -1.14, "Vzz_1e21_V_per_m2": -10.5, "asymmetry": 0.41, "Vzz_axis": "along a"}, "Au3": {"isomer_shift_mm_per_s": null, "quadrupole_splitting_mm_per_s": 1.06, "Vzz_1e21_V_per_m2": 9.33, "asymmetry": 0.68, "Vzz_axis": "at 72° to its shortest bond (to Si)"}}}, "ground_state": {"method": "r²SCAN", "program": "dft", "energy_above_hull_meV_per_atom": 109, "magnetic_order": "none"}, "notes_on_the_results": {"notes": ["The parameters are for atoms at rest. Velocities are for the γ ray of 77.3 keV. The splitting has the sign of eQVzz, for the ground level's tabulated quadrupole moment Q of +547 mb (Stone, IAEA, INDC(NDS)-0833, 2021). A site's number counts its element's sites in the structure's order.", "At Au1 the isomer shift comes out as +2.76 mm/s.", "At Au2 the isomer shift comes out as +1.60 mm/s.", "At Au3 the isomer shift comes out as +0.42 mm/s.", "By Löwdin's projections in the DFT code, Au1's d orbitals hold 9.62 electrons, and dxy + dx²−y² − (dxz + dyz)/2 − dz² is −0.07, with z along the axis of Vzz; Au2's d orbitals hold 9.66 electrons, and dxy + dx²−y² − (dxz + dyz)/2 − dz² is +0.13, with z along the axis of Vzz; Au3's d orbitals hold 9.72 electrons, and dxy + dx²−y² − (dxz + dyz)/2 − dz² is −0.05, with z along the axis of Vzz. These counts move charge from anions to cations, so they compare only between sites with like neighbours, and to about 0.03 electron. A positive imbalance makes Vzz more positive, but uneven p orbitals, which aren't counted, often outweigh it.", "The isomer shift is against a source in Pt, from the density at the nucleus by a straight line that is fitted to the measured shifts of 12 sites. It misses those by nearly a fifth of their range, so the shift isn't given as a value.", "The remaining notes are on the crystal's structure and ground state.", "The crystal's relaxation began in space group C2/m with 11 atoms in the primitive cell, and ended within 0.03 Å of the higher symmetry of space group Immm."]}, "run_times": {"this_property": ["r²SCAN single point with electric field gradients (11 atoms, 1,008 k-points): 1.8 min on 16 vCPUs (Intel Xeon).", "r²SCAN single point with electric field gradients on a coarser k-mesh as a check (11 atoms, 539 k-points): 2.4 min on 4 vCPUs (Intel Xeon).", "r²SCAN single point (11 atoms, 539 k-points): 31 s on 16 vCPUs (Intel Xeon).", "Together these used 46 vCPU-minutes."]}}